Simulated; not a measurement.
{"material": "amorphous Hf₃₆Ta₃₃Si₃₁ oxide", "nominal_atomic_percent": {"Hf": 11.37, "O": 68.4, "Si": 9.79, "Ta": 10.43}, "how_its_cells_were_made": "The learned potential PET-MAD-S 1.6 cooled 6 melts of about 99 atoms (starting temperature 4400 to 4500 K) at 96 to 99 K/ps, with its pressure corrected to DFT's, to 45% of their starting temperature, and then to 300 K in a few ps. VASP, in r²SCAN+rVV10 without spin, then relaxed each glass's atoms and volume at 0 K. Springs kept the hot anions from pairing. So fast a quench leaves more disorder than a real glass has, and the composition may really crystallise or unmix.", "cell": "Number 3 of 6. One cell's values scatter about the glass's.", "atoms_in_the_cell": {"Hf": 12, "O": 67, "Si": 9, "Ta": 10}, "structure": {"method": "A learned potential's quench, last relaxed in r²SCAN+rVV10 by our DFT code.", "cubic_cell_side_angstrom": 10.972, "positions_angstrom": {"Hf": [[2.01, 4.26, 8.64], [10.75, 3.6, 5.88], [7.95, 5.17, 6.53], [5.22, 3.01, 7.94], [4.78, 8.43, 6.14], [2.96, 2.67, 5.13], [4.12, 5.56, 2.74], [8.76, 8.18, 5.28], [0.79, 2.12, 2.09], [10.51, 5.38, 0.16], [3.32, 0.57, 0.62], [8.87, 2.93, 3.33]], "O": [[10.8, 6.93, 1.37], [0.27, 4.93, 4.52], [3.56, 4.02, 6.88], [3.82, 9.99, 1.93], [1.62, 1.65, 0.21], [8.33, 9.88, 4.26], [9.08, 6.77, 6.92], [7.84, 7.37, 2.36], [9.21, 3.82, 7.47], [5.01, 10.32, 10.76], [3.26, 7.98, 10.71], [1.17, 4.73, 10.33], [4.2, 3.9, 9.49], [4.48, 7.44, 2.28], [10.65, 2.36, 3.89], [10.75, 10.87, 10.28], [10.92, 8.43, 6.62], [4.9, 1.28, 8.72], [4.69, 10.48, 6.75], [2.77, 10.71, 9.74], [8.53, 4.73, 2.47], [4.08, 4.39, 4.5], [8.35, 6.26, 0.09], [9.83, 9.25, 1.51], [6.92, 10.4, 8.55], [10.16, 7.9, 3.84], [1.25, 10.09, 5.05], [0.92, 10.79, 7.61], [7.36, 0.46, 6.12], [3.37, 0.7, 4.66], [7.68, 10.08, 0.73], [1.3, 8.87, 2.58], [8.77, 9.3, 7.15], [0.75, 4.62, 7.24], [6.12, 4.3, 0.19], [2.08, 0.63, 2.46], [2.07, 3.3, 3.34], [6.64, 8.28, 5.79], [5.98, 4.51, 6.43], [0.82, 8.28, 9.07], [9.09, 3.92, 10.37], [2.35, 2.21, 8.52], [9.86, 1.48, 1.66], [4.24, 6.54, 5.99], [6.28, 7.96, 0.17], [8.98, 8.54, 9.85], [5.75, 10.89, 4.33], [4.48, 2.15, 0.58], [0.29, 4.18, 1.88], [2.51, 8.77, 7.03], [2.16, 5.95, 2.99], [1.31, 2.33, 5.94], [7.99, 6.25, 4.69], [4.58, 8.58, 8.39], [7.66, 1.44, 3.61], [8.7, 3.74, 5.12], [7.05, 3.18, 8.79], [8.39, 1.33, 10.36], [3.75, 4.61, 1.09], [2.8, 6.2, 8.5], [3.74, 8.98, 4.49], [9.06, 0.89, 7.85], [4.89, 2.02, 6.05], [10.88, 2.37, 9.12], [6.09, 5.42, 3.09], [7.15, 5.77, 8.45], [10.2, 6.22, 9.25]], "Si": [[8.05, 10.69, 7.4], [4.79, 0.5, 5.48], [10.78, 8.2, 2.4], [7.37, 0.14, 4.5], [4.51, 5.0, 5.94], [1.15, 4.75, 3.19], [4.6, 3.69, 0.1], [1.12, 9.53, 6.57], [7.61, 5.92, 3.11]], "Ta": [[2.46, 9.98, 3.59], [4.62, 8.56, 0.84], [9.99, 7.82, 8.38], [9.04, 2.46, 8.89], [8.15, 8.22, 0.65], [5.1, 10.43, 8.87], [9.31, 0.12, 0.45], [1.24, 0.87, 9.18], [2.65, 7.94, 8.85], [7.48, 4.94, 10.04]]}}, "density": {"method": "The volume that VASP's r²SCAN+rVV10 gave after the learned potential's quench.", "known_error": "It was 4% from the measured density (root mean square) in 45 oxide glasses and dense films.", "g_per_cm3": 6.63}, "thermal_conductivity": {"method": "Calculated by the harmonic theory of Allen and Feldman, in r²SCAN+rVV10 without spin, by our plane-wave PAW DFT code. That relaxed the cell's atoms again at its volume, to 0.003 eV/Å, and found its force constants by perturbation theory, at 500 eV and Γ. They were interpolated to 4×4×4 wavevectors, with the long-ranged forces of the Born charges. A mode's diffusivity sums its couplings to the others by the heat flux, and we gave that sum's delta function a Gaussian's standard deviation of 1.2 meV, which is four spacings of the lower half of the modes. The modes have Bose–Einstein statistics, and the structure is frozen at every temperature. Anharmonicity, the long free paths of sound waves, any electrons' heat and a film's interfaces are left out.", "known_error": "It usually reads low, and it failed its check on films. For about 55 bulk oxide glasses at room temperature, it gave a median 0.8 of the measured value, and 0.65 to 1.1 for eight in ten. About a quarter of those were measured as diffusivities, which we multiplied by our own heat capacities. For 19 oxide and nitride films the median was 0.8 too, but that range was 0.5 to 1.6, and it predicted the changes between one laboratory's films no better than assuming none. In–Zn and In–Ga–Zn oxides read 0.45 to 0.75, and no oxide of Hf or Zr could be checked. Other temperatures are nearly unchecked, and the cold values can be much lower still, as Si₃N₄'s was at 100 K.", "at_300_k_w_per_m_k": 0.618, "along_x_y_and_z_at_300_k_w_per_m_k": [0.643, 0.581, 0.629], "by_temperature_w_per_m_k": {"100 K": 0.325, "150 K": 0.434, "200 K": 0.513, "250 K": 0.573, "300 K": 0.618, "400 K": 0.68, "500 K": 0.718, "600 K": 0.742}}, "dielectric_response": {"method": "Perturbation theory in r²SCAN+rVV10 by our DFT code, on a shifted 2×2×2 mesh, with the ions' part from the harmonic modes at Γ. One soft mode can dominate that part in a cell.", "known_error": "These weren't themselves checked against measurements. In 356 oxide cells both constants were a median 2% above those of a method in VASP, whose static constant erred by about 25% against measured oxides. That one was 1.6 to 1.8 times too high for five of nine films with much La or Zr, and only 0.4 to 0.6 of the four highest measured constants, those of Nb₂O₅, SrTa₂O₆, LaLuO₃ and a bismuth borate.", "electronic_dielectric_constant": 3.63, "static_dielectric_constant": 13.0, "mean_born_charges_e": {"Hf": 4.84, "O": -2.23, "Si": 3.72, "Ta": 5.79}}, "run_times": ["r²SCAN+rVV10 relaxation, perturbation theory with a field and Allen–Feldman sums in our DFT code (98 atoms): 551 s on 16 vCPUs (AMD EPYC)."]}